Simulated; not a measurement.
{"formula": "Tl2GeSe3", "space_group": "P-1", "property": "doping limits", "method": {"name": "r²SCAN+rVV10 supercells of the charged native defects, at one k-point, corrected for their size, and set against HSE06's band edges", "program": "VASP 6.6.1, with our DFT code for the band edges and the permittivity, and pydefect 0.10.1 for the correction", "known_error": "Where two crystals' limits differed by 0.75 eV or more, the one with the lower value had reached the higher measured carrier density in 26 of 26 p-type pairs, mostly against three oxides, and 36 of 47 n-type ones, and in wide gaps the limits can be too hopeful by 0.7 eV or more."}, "notes": ["A limit is the Fermi level at which the first of these native defects costs nothing, and says nothing of whether a dopant dissolves or is shallow.", "The remaining notes are on the crystal's structure and ground state.", "The gap in r²SCAN+rVV10 is typically 20 to 30% too narrow, by our tests."], "values": {"host_band_gap_eV": 1.6, "p_type_limit_above_valence_band_eV": -0.18, "n_type_limit_below_conduction_band_eV": null, "growth_for_these_limits": "the best for each doping"}, "structure": {"cell": {"a": 6.893, "b": 6.885, "c": 8.728, "alpha": 91.09, "beta": 110.97, "gamma": 113.61}, "sites": [["Tl", "2i", 0.1126, 0.4422, 0.3322], ["Tl", "2i", 0.2503, 0.1778, 0.8938], ["Ge", "2i", 0.4318, 0.0483, 0.3126], ["Se", "2i", 0.2245, 0.9656, 0.4932], ["Se", "2i", 0.2357, 0.7755, 0.0794], ["Se", "2i", 0.4842, 0.6025, 0.7353]], "relaxed_in": "r²SCAN+rVV10", "starting_structure": "a calculated one from the Materials Project"}, "ground_state": {"method": "r²SCAN+rVV10", "program": "our DFT code", "energy_above_hull_meV_per_atom": 0, "magnetic_order": "none"}, "notes_on_the_results": {"notes": ["The limits are from vacancies of Tl, Ge and Se; the vacancy of a whole Ge₂Se₆ ion; interstitial Tl, Ge and Se; the antisites Se on Tl, Se on Ge, Tl on Se, Ge on Tl and Ge on Se. Net charges are in brackets, with any spin. With its electrons paired, each is taken at its usual charges, or, if it has none, at growing charges of both signs, up to one that is too great for it, and beyond 4 only as far as its ions' full charges lead. Unpaired electrons are tried where one of those states has a level for them. A listed state needn't be the defect's stable one anywhere in the gap, and at a high charge may include carriers that the host traps beside it. No molecular ion was calculated as an interstitial. The supercell has 48 atoms, and its images lie 11.2 Å apart. There, at one mean-value k-point, away from Γ, VASP relaxed 73 defect structures with PBEsol, and then, with r²SCAN+rVV10, each defect's best at each charge that it held. A relaxation stops, often at its first step in the second functional, once it is predicted to gain under 4 meV more in the first or 8 meV in the second, and that gain is counted. One that runs out of steps may have up to 50 meV left. The size correction (after Kumagai and Oba) uses a static permittivity of 15 to 28 by axis.", "Aligned by the mean electrostatic potential, HSE06's valence-band top lies 0.14 eV below r²SCAN+rVV10's, and its conduction-band bottom 0.21 eV above r²SCAN+rVV10's, whose gap is 1.25 eV with the supercell's settings. These values leave out spin–orbit coupling, which narrows the ground state's gap by 0.04 eV. The chemical potentials are bounded by the crystal's competing phases, calculated in our DFT code with r²SCAN+rVV10 at 0 K. Any lower form of its own formula is ignored.", "p-type limit: −0.18 eV, counted from the valence-band top into the gap, and so inside the band. Only with the Fermi level there would interstitial Tl (3+) cost nothing. By HSE06's edges that is too near the edge to tell whether p-type doping is hindered. This is in the growth that favours p-type doping most, with chemical potentials, counted from the elements at 0 K, of −0.78 eV for Tl, −1.03 eV for Ge and 0.00 eV for Se, in equilibrium with elemental Se and solid Tl₂Ge₂Se₅ from the Materials Project.", "In that growth, with the Fermi level at the valence-band top, the formation energies, in the order in which the donors would pin it, are 0.55 eV for interstitial Tl (3+), 0.39 eV for Se on Ge (2+), 0.66 eV for interstitial Tl (2+, spin 1/2), 1.36 eV for interstitial Ge (4+), 1.11 eV for interstitial Ge (3+, spin 1/2), 0.78 eV for interstitial Ge (2+), 0.41 eV for interstitial Tl (+), 1.27 eV for Se on Tl (3+), 1.29 eV for Tl on Se (3+), 1.98 eV for the Ge₂Se₆ vacancy (4+), 1.01 eV for Tl on Se (2+, spin 1/2), 0.51 eV for Se on Tl (+), 0.54 eV for Ge on Tl (+), 1.15 eV for the Se vacancy (2+), 0.89 eV for Tl on Se (+) and 1.21 eV for the Se vacancy (+, spin 1/2). Where a defect costs more at a greater charge, by these energies it never takes that charge with the Fermi level in the gap. Interstitial Tl (3+) has 3 Se at 2.70 to 2.78 Å and 1 Tl at 2.96 Å, and 2 Tl atoms have moved 0.7 Å away from it.", "n-type limit: not settled, since the whole cell rearranged around one form of the Se vacancy (2−), interstitial Se (2−) and Tl on Se (3−), which might pin first. The structures that did settle put it at 0.22 eV or more, counted from the conduction-band bottom into the gap. With the Fermi level at that value, the Tl vacancy (−) costs nothing. This is with chemical potentials, counted from the elements at 0 K, of −0.55 eV for Tl, −0.22 eV for Ge and −0.43 eV for Se, in equilibrium with solid Tl₄GeSe₄ from the Materials Project and solid Tl₃GeSe₃ (structure by analogy). The limit depends on how stable solid Tl₃GeSe₃ really is, for which only a predicted structure was used.", "In that growth, with the Fermi level at the conduction-band bottom, the formation energies, in the order in which the acceptors would pin it, are −0.22 eV for the Tl vacancy (−), −0.75 eV for the Ge vacancy (4−), −0.05 eV for the Ge vacancy (3−, spin 1/2), −0.01 eV for the Se vacancy (2−), 1.16 eV for Ge on Se (2−), 0.81 eV for the Se vacancy (−, spin 1/2), 1.05 eV for Tl on Se (−) and 1.76 eV for Ge on Se (−, spin 1/2). For a lower form of Tl on Se (−) there is only a rough estimate from PBEsol, by which it would pin the Fermi level later. Around the Tl vacancy (−), its 7 nearest Se (at first 3.08 to 3.68 Å away) move by up to 0.2 Å outwards and 0.1 Å inwards, and its nearest Ge (at first 3.67 Å away) moves by under 0.05 Å on average.", "Se on Tl (2+), Se on Ge (3+), Se on Ge (+), Ge on Tl (3+) and Ge on Tl (2+) are left out, since each doesn't hold that charge here, and takes electrons from the valence band or from distant atoms. Tl on Se (2−) is left out, since it doesn't hold that charge here, and gives electrons to the conduction band or to distant atoms. Whether a defect holds a charge was tested only in PBEsol or r²SCAN, so a state that is left out might be held with the Fermi level between r²SCAN's band edge and HSE06's. The p-type limit lies beyond r²SCAN's own band edge, so such a state could pin the Fermi level sooner. A hole or an electron in a wide orbital that is made of a band's own states is taken to move with that band's edge from r²SCAN to HSE06. The formation energies above include that change, which is 0.14 eV for interstitial Tl (2+, spin 1/2), 0.28 eV for Tl on Se (3+) and 0.14 eV for Tl on Se (2+, spin 1/2)."]}, "run_times": {"this_property": ["Our DFT code, r²SCAN single point (12 atoms, 36 k-points): 15 s on 4 vCPUs (AMD EPYC).", "Our DFT code, r²SCAN single point (12 atoms, 120 k-points): 12 s on 16 vCPUs (AMD EPYC).", "Our DFT code, r²SCAN single point with band energies, 3 runs (12 atoms, 36 k-points): from 11 s (bands at 75 k-points) to 15 s (bands at 106 k-points) on 16 vCPUs (AMD EPYC), summing to 39 s.", "Our DFT code, HSE06 single point with band energies (12 atoms, 48 k-points, bands at 5 k-points): 2.6 min on 32 vCPUs (Intel Xeon).", "Our DFT code, r²SCAN single point with band energies (12 atoms, 60 k-points, bands at 4 k-points): 34 s on 4 vCPUs (Intel Xeon).", "Our DFT code, r²SCAN DFPT Γ-point phonons, permittivity and Born charges with their ground state (12 atoms, 80 k-points, 180-point k-mesh for the density and further k-points of its own for the field's response): 2.4 min on 16 vCPUs (AMD EPYC).", "Our DFT code, r²SCAN DFPT Γ-point phonons with their ground state (12 atoms, 280 k-points): 3.2 min on 16 vCPUs (AMD EPYC).", "pydefect, finite-size charge corrections, 99 runs: 1 to 3 s each on 4 vCPUs, summing to 3.2 min.", "Its runs, timed or not, include those on the perfect crystal, and any on an element, but not those behind its hull of competing phases."]}}